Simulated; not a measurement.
{"formula": "BaRu2Ge2", "space_group": "Fddd", "property": "dilute substitutional solute", "of": {"solute": "B", "on_the_site_of": "Ge"}, "method": {"name": "r²SCAN supercell, relaxed in a fixed cell and corrected for its strain", "program": "dft", "known_error": "In pure non-magnetic metals, plain r²SCAN missed 22 measured heats of solution by 0.13 eV on average and up to 0.5, 32 changes of volume by 0.6 Å³ and up to 3.8, with transition metals' the worst, and 18 bindings with a vacancy by 0.07 eV and up to 0.2, and all three heats at saturation were 0.3 to 0.7 eV too high; no compound was checked."}, "notes": ["One atom of B took the place of one of Ge in a supercell of 60 atoms that repeats every 10.6 Å, and the atoms were relaxed in the fixed cell."], "values": {"replaces": "Ge", "heat_of_solution_from_its_element_eV": 0.0, "chemical_potential_of_the_replaced_atom_for_that_heat_from_its_element_eV": -1.17, "heat_of_solution_at_saturation_eV": 0.73, "change_of_volume_Å3_per_solute_atom": -13.6}, "structure": {"origin_choice": 2, "cell": {"a": 6.479, "b": 10.573, "c": 12.61}, "sites": [["Ba", "8a", 0.125, 0.125, 0.125], ["Ru", "16g", 0.125, 0.125, 0.5012], ["Ge", "16f", 0.125, 0.4487, 0.125]], "relaxed_in": "r²SCAN", "starting_structure": "a calculated one from the Materials Project"}, "ground_state": {"method": "r²SCAN", "program": "dft", "energy_above_hull_meV_per_atom": 0, "magnetic_order": "none"}, "notes_on_the_results": {"notes": ["Its heat of solution on Ge is 0.00 eV, counted from α-rhombohedral B (space group R-3m). That is for the growth of the host that favours the solute most, with a chemical potential, counted from the element at 0 K, of −1.17 eV for Ge, in equilibrium with elemental Ru and solid BaRuGe from OQMD. At saturation the heat on Ge is 0.73 eV, with chemical potentials, counted from the elements at 0 K, of −0.70 eV for B and −1.13 eV for Ge, in equilibrium with solid BaRu₂B₂ from Alexandria. That heat depends on how stable solid BaRu₂B₂ really is, for which only a predicted structure was used. The higher the heat at saturation, the less dissolves there. The other elements' sites weren't calculated, and may be cheaper.", "Relaxing moves the nearest atoms: 4 Ru by 0.23 Å inwards on average. The B ends 0.12 Å off the site, and as nearest neighbours has 4 Ru at 2.17 Å. By the cell's stress and the host's bulk modulus, each atom of B would shrink the crystal by 13.6 Å³, or 63% of a mean atom's volume. For the fixed cell's strain, 0.03 eV has been taken off its energy there. For a large misfit, larger cells changed the heats by up to 0.2 eV in our three tests, and may change them by more. This state has no moments, and no run started with one on the solute.", "No site between the atoms was calculated, and B usually prefers one in a metal. The cell was relaxed again after the B had been pushed 0.3 Å off its place, so that no symmetry could hold it. That gained no more than 0.02 eV. A lower form may still have been missed. Zero-point motion and the entropy of vibrations are left out."]}, "run_times": {"this_property": ["Choice of a supercell: 2 s on 16 vCPUs (AMD EPYC).", "r²SCAN single point, 5 runs: from 46 s (10 atoms, 720 k-points) to 4.2 min (60 atoms, 120 k-points) on 16 vCPUs (AMD EPYC), summing to 7.8 min.", "r²SCAN relaxation in a fixed cell, 3 runs (60 atoms, 16 k-points): from 43 s to 88 s (both of those: 5 steps) on 16 vCPUs (AMD EPYC), summing to 3.2 min.", "Together these used 3.0 vCPU-hours.", "Its runs, timed or not, include those on the perfect crystal, but not any shared ones behind its elements' energies and its competing phases."]}}